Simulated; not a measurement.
{"formula": "Ca2SiO4", "space_group": "P2_1/c", "property": "point defect", "of": {"defect": "N on O's site", "site": ["O", "4e", 0.3287, 0.7501, 0.3066]}, "method": {"name": "HSE06 supercell at one k-point, with the atoms held where r²SCAN left them after a search in PBEsol, and corrected for its size", "program": "VASP 6.6.1, with our DFT code for the band gap and the permittivities, and pydefect 0.10.1 for the correction", "known_error": "Only two deep acceptors' levels were checked, which were 0.06 and 0.13 eV deeper than measured."}, "notes": ["Only the nearest neighbours are listed, so longer bonds may be left out.", "The remaining notes are on the crystal's structure and ground state.", "A real form can lie above another if it is made at high pressure or temperature. DFT can also misrank two forms, as r²SCAN puts rutile above anatase, and hcp Co above bcc.", "The gap in r²SCAN is typically 20 to 30% too narrow, by our tests."], "caution": "Some of these results are doubtful; see the notes after them.", "structure": {"cell": {"a": 5.505, "b": 6.738, "c": 10.387, "beta": 117.03}, "sites": [["Ca", "4e", 0.017, 0.0023, 0.2985], ["Ca", "4e", 0.2952, 0.6562, 0.5688], ["Si", "4e", 0.3494, 0.2184, 0.5817], ["O", "4e", 0.1499, 0.1679, 0.1375], ["O", "4e", 0.2752, 0.1704, 0.9271], ["O", "4e", 0.2755, 0.5138, 0.0583], ["O", "4e", 0.3287, 0.7501, 0.3066]], "relaxed_in": "r²SCAN", "starting_structure": "a measured one from the Crystallography Open Database"}, "values": {"host_band_gap_eV": 6.64, "stable_charges": [2, 1, 0, -1], "transition_levels": [{"charges": "+2/+1", "above_valence_band_eV": 0.9, "below_conduction_band_eV": 5.74}, {"charges": "+1/0", "above_valence_band_eV": 1.41, "below_conduction_band_eV": 5.23}, {"charges": "0/-1", "above_valence_band_eV": 2.46, "below_conduction_band_eV": 4.18}]}, "ground_state": {"method": "r²SCAN", "program": "our DFT code", "energy_above_hull_meV_per_atom": 14, "magnetic_order": "none"}, "notes_on_the_results": {"notes": ["Charges from +3 to −1 were calculated, in a supercell of 112 atoms whose images lie 11.5 Å apart. There, at one mean-value k-point, away from Γ, VASP relaxed 15 defect structures with PBEsol, and then, with r²SCAN, the best at each charge that the defect held. A relaxation stops, often at its first step in the second functional, once it is predicted to gain under 4 meV more in the first or 8 meV in the second, and that gain is counted. One that runs out of steps may have up to 50 meV left. The size correction (after Kumagai and Oba) uses a static permittivity of 11.0 to 13.6 by axis. Of three sites it is on the one that is lowest at a charge of −1, by 0.06 and 0.45 eV in PBEsol. Its other charges were started only there, and on another site its levels may differ. Of the four sites that O has, only three were calculated.", "VASP then ran HSE06 on four of the defect's structures and on the perfect cell, with the atoms held. Those are the states that were stable in r²SCAN or might become so, and the hybrid hasn't tested any other charge. The valence-band top is the perfect cell's highest level, moved by r²SCAN's step from its k-point to the true top, and the gap of 6.6 eV is HSE06's by our DFT code.", "As the Fermi level rises through the gap, the defect's charge goes from +2 to +1, then 0, then −1. (+2/+1) lies 0.90 eV above the valence-band top and 5.74 eV below the conduction-band bottom. (+1/0) lies 1.41 eV above the valence-band top and 5.23 eV below the conduction-band bottom. (0/−1) lies 2.46 eV above the valence-band top and 4.18 eV below the conduction-band bottom.", "Counting from the valence-band top, the study from r²SCAN's energies, in the same gap, has (+2/+1) at 0.93 eV; (+1/0) at 1.16 eV; (0/−1) at 2.52 eV.", "At a charge of −1, it has 1 Si at 1.65 Å and 3 Ca at 2.31 to 2.44 Å, where O had 1 Si at 1.63 Å and 3 Ca at 2.39 to 2.47 Å. At a charge of 0, with one unpaired electron and 78% of the atoms' spin on one N, it has 1 Si at 1.71 Å and 3 Ca at 2.44 to 2.48 Å, where O had 1 Si at 1.63 Å and 3 Ca at 2.39 to 2.47 Å. At a charge of +1, it has 1 O at 1.55 Å, 1 Si at 1.75 Å and 2 Ca at 2.35 to 2.45 Å, where O had 1 Si at 1.63 Å and 3 Ca at 2.39 to 2.47 Å (of which 1 Ca is now 2.92 Å away), and lies 0.7 Å off the site, and 2 O atoms have moved 0.6 to 0.8 Å towards the defect's site. At a charge of +2, with one unpaired electron and 62% of the atoms' spin on one N, it has 1 O at 1.40 Å and 1 Ca at 2.42 Å, where O had 1 Si at 1.63 Å and 3 Ca at 2.39 to 2.47 Å (of which 2 Ca are now 2.75 to 3.43 Å away and 1 Si is now 1.84 Å away), and lies 1.1 Å off the site, and one O atom has moved 0.7 Å towards the defect's site.", "At a charge of +2, HSE06 leaves a force of 0.9 eV/Å, net of any in the perfect cell, on an atom, so that state might gain up to some tenths of an eV by relaxing.", "In the study in r²SCAN, the last hole at a charge of +2 and +1 is bound hardly more deeply, if at all, than one that traps itself in the perfect crystal, which gains 1.17 eV with its self-interaction avoided. So it may belong or pass to the host, and those charges may not be stable. HSE06 often makes so wide a gap too narrow, by a few tenths of an eV or, in the widest, by over 2 eV, so levels may lie further from one edge or both than is given, and one just inside the true gap may be missed.", "The remaining notes are on the crystal's structure and ground state.", "The crystal lies 14 meV per atom above another structure of this formula, a measured one (COD 9014595) in space group Pnma."]}, "run_times": {"this_property": ["Our DFT code, r²SCAN single point (28 atoms, 30 k-points): 12 s on 4 vCPUs (AMD EPYC).", "Our DFT code, HSE06 single point (28 atoms, 18 k-points): 55 s on 16 vCPUs (AMD EPYC).", "Our DFT code, r²SCAN single point with band energies (28 atoms, 72 k-points, bands at 4 k-points): 8 s on 16 vCPUs (AMD EPYC).", "Our DFT code, r²SCAN DFPT Γ-point phonons, permittivity and Born charges with their ground state (28 atoms, 30 k-points, further k-points of its own for the field's response): 61 s on 16 vCPUs (AMD EPYC).", "pydefect, finite-size charge corrections, 19 runs: 2 to 3 s each on 4 vCPUs, summing to 44 s.", "Its runs, timed or not, include those on the perfect crystal, and the semilocal search for the defect's structures."]}}